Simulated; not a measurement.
{"subject": "Diffusion of one Al adatom on Ag(100)", "series": ["Adatoms on Ag(100), in which the adatom changes", "Al adatoms on metals' fcc (100) faces, in which the substrate's metal changes"], "substrate": "The cell has Ag₈₀ and one adatom, in 11.53 × 11.53 Å at 90°, and is 23.7 Å high. It was cut from the fcc crystal (a = 4.077 Å in r²SCAN+rVV10), with close-packed rows along x, and its lowest 32 atoms are held. The clean slab was relaxed in each semilocal method, also from one random shake, which found nothing lower by over 0.02 eV. No other reconstruction was tried, whatever the real face does.", "method": {"r²SCAN+rVV10": "Plane-wave PAW in the DFT code, with a cutoff of 450 eV (the middle of a smooth one), 3 × 3 k-points centred on Γ, Gaussian smearing of 0.15 eV extrapolated to zero, and a dipole correction. Sites and saddles were run without spin, unless a test of each found a lower magnetic state. Each site and saddle is converged to 0.03 eV/Å on DFT's own forces, and each saddle's DFT curvature along its path is negative or nearly zero, unless a doubt says otherwise. Forces had an SCF tolerance of 1e-6 eV an atom, which is looser than the default. Each energy had the default, and the program's search for lower electronic states.", "PBEsol": "Converged in the same way at its own lattice constant (-0.6%), with a cutoff of 420 eV. Its points began at r²SCAN+rVV10's, and it had no search of its own for other sites or paths.", "RPBE": "Converged in the same way at its own lattice constant (+3.3%), with a cutoff of 420 eV. Its points began at r²SCAN+rVV10's, and it had no search of its own for other sites or paths.", "search": "The learned potential PET-MAD-S v1.6.0, corrected to this case's 13 r²SCAN+rVV10 points, proposed the structures. From 4 unlike places it found 1 site and traced 1 path between sites, and 2 exchanges with one surface atom, of which DFT followed the lowest if it came within about 0.6 eV of the hops. Every energy here is DFT's, but which sites a saddle joins, and the stability of each point in other directions, rest on that corrected potential.", "left_out": "The energies have no zero-point or thermal part, and no spin–orbit coupling. The cell is neutral, and the surface has no defects but those named."}, "known_errors": ["Against 87 measured barriers on flat faces, mostly of metals, r²SCAN+rVV10's median error is 26% (0.08 eV), more often too high than too low, which misses our mark of 20%. Between cases that share an adatom or a substrate and differ by over 0.1 eV, it has the right order in 169 of 186 pairs, with a mean error of 47% of the mean difference. The measurements have errors too, and those of different laboratories sometimes differ severalfold. On the 67 that all three have, the median errors are 25% in r²SCAN+rVV10, 26% in PBEsol and 19% in RPBE.", "Against 26 measured adsorption energies of metal atoms, nearly all on metals, r²SCAN+rVV10's median error is 26% (0.53 eV; always guessing the measured median gives 15%), and it binds too strongly in 21. That misses our mark of 10%.", "A harder search from other starts, begun on another potential, was made for 24 random cases of this sort. It changed none of 31 barriers by over 0.03 eV, and 2 more had a value in only one of the searches. Rearranged structures are only met by chance, and it met one over 0.1 eV below the usual search's lowest in 1 of those cases. In one its lowest site was 1.6 eV (20%) higher.", "In 15 random cases on flat metals, two more layers with a finer k-mesh and more vacuum changed barriers by a mean of 0.01 eV (2% of their mean size) and at most 0.03 eV, and adsorption energies by a mean of 0.04 eV (1% or less of their mean size) and at most 0.14 eV. In 1 case the larger cell gave no barrier. In one more the two cells' lowest sites were unlike structures, 2.8 eV apart.", "In 11 random cases on flat metals, a wider cell changed barriers by a mean of 0.01 eV (3% of their mean size) and at most 0.07 eV, and adsorption energies by a mean of 0.04 eV (1% of their mean size) and at most 0.11 eV. In one more the two cells' lowest sites were unlike structures, 1.1 eV apart."], "meanings": "An adsorption energy is from the clean slab and the free atom, and is negative where the atom binds. A barrier for hopping is the highest saddle on the lowest route that was found from the adatom's lowest site to a copy of it, less that site's energy. A structure counts as rearranged, and not as a site, if an atom of the slab has left its place, or if the adatom lies over 2 Å below where it would touch the slab from above (by covalent radii). In an exchange the adatom takes a surface atom's place, and that atom becomes the adatom. Its barrier also counts from the lowest site.", "energies_eV": {"barrier for hopping, in the easiest direction": {"r²SCAN+rVV10": 0.586, "PBEsol": 0.624, "RPBE": 0.53}, "barrier for exchange with a surface atom": {"r²SCAN+rVV10": 0.448, "PBEsol": 0.461, "RPBE": 0.212}, "adsorption energy": {"r²SCAN+rVV10": -3.263, "PBEsol": -3.468, "RPBE": -2.638}}, "agreement_between_methods": ["The barrier for hopping spans 0.094 eV among these 3 methods, or 16% of their mean size.", "The adsorption energy spans 0.830 eV among these 3 methods, or 27% of their mean size.", "Of the easiest hop and exchange, exchange is lower in r²SCAN+rVV10, PBEsol and RPBE.", "They agree on the sign of each energy that more than one of them gives."], "rates_per_second": {"about": "At 25, 100, 250 and 400 °C, for crossing one copy of that saddle from the site that its barrier counts from, by transition-state theory with no tunnelling or recrossing. Every method takes r²SCAN+rVV10's prefactors, which treat the adatom alone, on a held slab, as a quantum harmonic oscillator. The prefactors haven't been checked against measurements, and an error of 0.1 eV in a barrier changes a rate 49-fold at 25 °C and 5.6-fold at 400 °C.", "hopping, in the easiest direction": {"prefactor": "6.5e12, 6.4e12, 6.3e12, 6.3e12 (from vibrations of 5.8, 5.8 and 5.9 THz at the site, and 4.7 and 6.7 THz across the saddle)", "r²SCAN+rVV10": "8.1e2, 7.8e4, 1.4e7, 2.6e8", "PBEsol": "1.8e2, 2.4e4, 6.2e6, 1.3e8", "RPBE": "7.1e3, 4.4e5, 5.0e7, 6.8e8", "fastest_over_slowest": "39, 19, 8, 5.1"}, "exchange with a surface atom": {"prefactor": "6.5e12, 6.4e12, 6.3e12, 6.3e12 (assumed to be that for hopping in the easiest direction, so these rates may be tenfold off or more)", "r²SCAN+rVV10": "1.7e5, 5.7e6, 3.1e8, 2.8e9", "PBEsol": "1.0e5, 3.8e6, 2.3e8, 2.2e9", "RPBE": "1.7e9, 8.8e9, 5.7e10, 1.6e11", "fastest_over_slowest": "1.6e4, 2.3e3, 2.5e2, 73"}}, "routes_in_r²SCAN+rVV10": {"barrier for hopping, in the easiest direction": "Routes of this height span the whole plane. On the corrected potential one of them has 1 move, of 2.9 Å, and advances by (0.0, 2.9) Å.", "barrier for exchange with a surface atom": "On the corrected potential the Ag atom that is pushed out ends 3.8 Å from where the adatom was."}, "sites_and_saddles_in_r²SCAN+rVV10": {"lowest site": {"place": "a fourfold hollow", "nearest_neighbours_A": "4 Ag at 2.57", "height_over_the_clean_slab's_outermost_atom_A": 1.51, "most_displaced_atom_of_the_slab": "Ag, by 0.09 Å", "adatom's_Bader_charge_e": 0.93, "adatom's_Hirshfeld_moment_muB": 0.0, "change_in_the_work_function_eV": 0.04, "atoms_around_the_adatom_A": "Al 0.00 0.00 0.00; Ag -1.50 1.50 -1.46; Ag -1.50 -1.50 -1.46; Ag 1.50 -1.50 -1.46; Ag 1.50 1.50 -1.46; Ag 0.00 0.00 -3.51"}, "saddle of the hop": {"energy_over_the_lowest_site_eV": 0.586, "place": "a bridge", "nearest_neighbours_A": "2 Ag at 2.50", "height_over_the_clean_slab's_outermost_atom_A": 1.95, "most_displaced_atom_of_the_slab": "Ag, by 0.09 Å", "adatom's_Bader_charge_e": 0.73, "adatom's_Hirshfeld_moment_muB": 0.0, "change_in_the_work_function_eV": -0.04, "adatom's_rough_share_of_the_motion_along_the_path": 0.94, "atoms_around_the_adatom_A": "Al 0.00 0.00 0.00; Ag 1.53 0.00 -1.98; Ag -1.53 0.00 -1.98; Ag -1.44 -2.85 -1.92; Ag -1.44 2.85 -1.92; Ag 1.44 -2.85 -1.92; Ag 1.44 2.85 -1.92"}, "saddle of the exchange": {"energy_over_the_lowest_site_eV": 0.448, "nearest_neighbours_A": "1 Ag at 2.47, 2 Ag at 2.49, 1 Ag at 2.70, 1 Ag at 2.89", "height_over_the_clean_slab's_outermost_atom_A": 0.88, "most_displaced_atom_of_the_slab": "Ag, by 1.39 Å, with its neighbours 1 Al at 2.47, 2 Ag at 2.64, 1 Ag at 2.97, 1 Ag at 3.03 Å", "adatom's_Bader_charge_e": 1.22, "adatom's_Hirshfeld_moment_muB": 0.0, "change_in_the_work_function_eV": 0.06, "adatom's_rough_share_of_the_motion_along_the_path": 0.43, "atoms_around_the_adatom_A": "Al 0.00 0.00 0.00; Ag -1.75 -1.75 0.04; Ag 2.02 -1.16 -0.86; Ag -1.16 2.02 -0.86; Ag 1.81 1.81 -0.84; Ag 0.39 0.39 -2.84; Ag -2.46 0.45 -2.84; Ag 0.45 -2.46 -2.84"}, "end of the exchange": {"nearest_neighbours_A": "1 Ag at 2.57, 1 Ag at 2.72, 2 Ag at 2.76, 2 Ag at 2.78, 1 Ag at 2.82, 2 Ag at 2.98", "height_over_the_clean_slab's_outermost_atom_A": -0.14, "most_displaced_atom_of_the_slab": "Ag, by 2.42 Å, with its neighbours 1 Al at 2.57, 2 Ag at 2.72, 1 Ag at 2.84 Å", "place": "in the place of the atom that it pushed out", "adatom's_Bader_charge_e": 1.11, "adatom's_Hirshfeld_moment_muB": 0.0, "change_in_the_work_function_eV": -0.11, "atoms_around_the_adatom_A": "Al 0.00 0.00 0.00; Ag -1.28 -1.28 1.82; Ag 1.40 1.40 -1.88; Ag -1.49 1.38 -1.87; Ag 1.38 -1.49 -1.87; Ag -0.04 2.77 0.14; Ag 2.78 -0.04 0.14; Ag -1.48 -1.48 -1.88; Ag -2.97 0.02 0.14; Ag 0.02 -2.97 0.14; Ag -0.04 -0.04 -3.91; Ag 2.85 2.84 0.15; Ag -2.93 2.87 0.14; Ag 2.87 -2.93 0.14; Ag -2.92 -2.93 0.19"}}, "clean_surface": {"work_function_eV": {"r²SCAN+rVV10": 4.29, "PBEsol": 4.39, "RPBE": 4.06}, "top_layer's_d_band_centre_from_the_Fermi_level_eV": {"r²SCAN+rVV10": {"Ag": -4.38}}}, "free_atom": {"moment_muB": {"r²SCAN+rVV10": 1.0, "PBEsol": 1.0, "RPBE": 1.0}}, "run_times": ["r²SCAN+rVV10 relaxation of a bulk metal in the DFT code (1 atoms): 8 s on 8 vCPUs (AMD EPYC).", "r²SCAN+rVV10 relaxation of a clean slab (80 atoms): 456 s on 16 vCPUs (AMD EPYC).", "search for sites and paths on the learned potential PET-MAD-S v1.6.0 (81 atoms): 117 s on 8 vCPUs (AMD EPYC).", "r²SCAN+rVV10 single points that steer the search in the DFT code, 3 runs (81 atoms): 9 to 19 s each on one H100.", "search for sites and paths on the learned potential PET-MAD-S v1.6.0, corrected to the DFT points so far, 3 runs (81 atoms): 81 to 324 s each on 8 vCPUs (AMD EPYC, Intel Xeon).", "r²SCAN+rVV10 points that settle a minimum, and its search for lower states, in the DFT code, 2 runs (81 atoms): 39 to 41 s each on one H100.", "r²SCAN+rVV10 points that settle a saddle, and its search for lower states, in the DFT code, 2 runs (81 atoms): 44 to 55 s each on one H100.", "r²SCAN+rVV10 single point of a clean slab, with the search for lower states, in the DFT code (80 atoms): 440 s on 16 vCPUs (AMD EPYC).", "r²SCAN+rVV10 states of a free atom in the DFT code (1 atoms): 222 s on 8 vCPUs (AMD EPYC).", "r²SCAN+rVV10 single points for the adatom's vibrations in the DFT code, 2 runs (81 atoms): 24 to 30 s each on one H100.", "PBEsol relaxation of a bulk metal in the DFT code (1 atoms): 8 s on 8 vCPUs (AMD EPYC).", "PBEsol relaxation of a clean slab, 2 runs (80 atoms): 26 to 237 s each on 16 vCPUs (AMD EPYC).", "PBEsol single point of a clean slab, with the search for lower states, in the DFT code (80 atoms): 247 s on 16 vCPUs (AMD EPYC).", "PBEsol states of a free atom in the DFT code (1 atoms): 65 s on 8 vCPUs (AMD EPYC).", "PBEsol points that settle a minimum, and its search for lower states, in the DFT code (81 atoms): 26 s on one H100.", "PBEsol points that settle a saddle, and its search for lower states, in the DFT code, 2 runs (81 atoms): 27 to 32 s each on one H100.", "RPBE relaxation of a bulk metal in the DFT code (1 atoms): 8 s on 8 vCPUs (AMD EPYC).", "RPBE relaxation of a clean slab, 2 runs (80 atoms): 24 to 261 s each on 16 vCPUs (AMD EPYC).", "RPBE single point of a clean slab, with the search for lower states, in the DFT code (80 atoms): 280 s on 16 vCPUs (AMD EPYC).", "RPBE states of a free atom in the DFT code (1 atoms): 41 s on 8 vCPUs (AMD EPYC).", "RPBE points that settle a minimum, and its search for lower states, in the DFT code (81 atoms): 34 s on one H100.", "RPBE points that settle a saddle, and its search for lower states, in the DFT code, 2 runs (81 atoms): 41 to 51 s each on one H100."]}